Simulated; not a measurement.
{"formula": "Ba8FeNb6O24", "space_group": "C2/m", "property": "lattice thermal conductivity", "of": {"temperature_K": 300}, "method": {"name": "harmonic phonons by finite displacements in r²SCAN+U", "program": "Our DFT code for the forces and phonopy 4.13 for the interpolation, with our own scripts for the force constants and sums", "known_error": "In our tests of r²SCAN, 11 of 136 crystals with a measured structure had an imaginary mode, and in 7 crystals whose lowest mode was at 20i to 73i cm⁻¹, VASP's lay within 9 cm⁻¹ of it."}, "notes": ["Its magnetic state has less symmetry than its space group, as has any distortion that comes with it, which can split modes, and where it makes two kinds of one named point, the softer is listed.", "Wavevectors q are in the reciprocal axes of the conventional cell.", "The remaining notes are on the crystal's structure and ground state.", "In our tests on oxides, the gap in r²SCAN with a U missed measured ones by 0.5 eV on average, and was about as often too wide as too narrow.", "r²SCAN+U can choose the wrong magnetic order, or give one to a crystal that really has none.", "With a U, an order of the d orbitals can distort a crystal far more than it really does."], "caution": "Some of these results are doubtful; see the notes after them.", "structure": {"cell": {"a": 10.062, "b": 5.812, "c": 18.932, "beta": 90.28}, "sites": [["Ba", "4i", 0.0029, 0, 0.8138], ["Ba", "4i", 0.3301, 0, 0.0619], ["Ba", "4i", 0.3329, 0, 0.456], ["Ba", "4i", 0.3351, 0, 0.6821], ["Fe", "2a", 0, 0, 0], ["Nb", "4i", 0.001, 0, 0.6145], ["Nb", "4i", 0.3311, 0, 0.2539], ["Nb", "4i", 0.3362, 0, 0.878], ["O", "4i", 0.1643, 0, 0.5707], ["O", "4i", 0.1669, 0, 0.3075], ["O", "4i", 0.1771, 0, 0.9333], ["O", "4i", 0.4943, 0, 0.1874], ["O", "8j", 0.0809, 0.2453, 0.4294], ["O", "8j", 0.0828, 0.2601, 0.066], ["O", "8j", 0.0869, 0.2539, 0.6925], ["O", "8j", 0.2467, 0.2482, 0.1875]], "relaxed_in": "r²SCAN+U (U = 2.5 eV on Fe)", "starting_structure": "a calculated one from the Open Quantum Materials Database"}, "values": {"conductivity_W_per_m_K": null}, "ground_state": {"method": "r²SCAN+U", "program": "our DFT code", "energy_above_hull_meV_per_atom": 0, "magnetic_order": "antiferromagnetic"}, "notes_on_the_results": {"notes": ["No conductivity was calculated, since the Boltzmann equation needs every phonon to be real.", "There are imaginary modes at 8 of the 8 wavevectors that were calculated. The lowest calculated mode is 712i cm⁻¹ at q = (1, 0, 1/2). It has 95% of its kinetic energy on O. O moves furthest. So the crystal, as calculated, would distort at 0 K. But the noise in the force constants is put at 0.17 eV/Å², far above the usual. With a Hubbard U that can mean that the slightest shifts rearrange the electrons, so that the forces aren't proportional to them. The size of that frequency then means little.", "With a Hubbard U, so large an imaginary mode, beside unusually noisy force constants, probably means that the electrons' calculated state is itself unstable, or nearly so, to an order of charges or orbitals that its cell or symmetry leaves out. It then doesn't show that the real crystal distorts. So none of its frequencies counts as a value.", "Its d or f orbitals are ordered, and how its modes split depends on which of their states the search found.", "The remaining notes are on the crystal's structure and ground state.", "The crystal's structure is within 0.1 Å of space group P-3m1.", "The crystal's relaxation began in space group P-3m1 with 39 atoms in the primitive cell, and didn't keep that symmetry."]}, "run_times": {"this_property": ["Our DFT code, r²SCAN+U single point, 183 runs (78 atoms, 36 k-points, spin-polarised): 4.4 to 22 min each on 16 vCPUs, summing to 31 h.", "Our DFT code, r²SCAN+U single point, 363 runs (156 atoms, 18 k-points, spin-polarised): 5.1 to 32 min each on 32 vCPUs, summing to 101 h.", "Our DFT code, PBEsol+U single point, 2 runs (78 atoms, 8 k-points, spin-polarised): 24 to 29 s each on 16 vCPUs (AMD EPYC).", "Our DFT code, PBEsol+U search for the lowest filling of the orbitals (78 atoms, 4 k-points, spin-polarised, light settings): 2.1 min on 16 vCPUs (AMD EPYC).", "Our DFT code, PBEsol+U relaxation, 2 runs (78 atoms, spin-polarised): 2.2 min (42 k-points, 2 steps) and 4.1 min (8 k-points, 22 steps) on 16 vCPUs (AMD EPYC).", "Our DFT code, PBEsol+U single point with band energies, 2 runs (78 atoms, 42 k-points, spin-polarised): 1.9 min (bands at 45 k-points) and 4.3 min (bands at 30 k-points) on 16 vCPUs.", "Our DFT code, PBEsol+U DFPT permittivity and Born charges with their ground state (78 atoms, 18 k-points, further k-points of its own for the field's response, spin-polarised): 58 min on 16 vCPUs (Intel Xeon).", "phonopy, phonon spectrum and thermal properties from given force constants (39 atoms): 75 s on 4 vCPUs (Intel Xeon).", "phonopy, phonon density of states from given force constants (39 atoms): 17 s on 4 vCPUs (Intel Xeon).", "Together these used 3739 vCPU-hours."]}}